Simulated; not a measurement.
{"formula": "Cu3ZnCr8Se16", "space_group": "R3m", "property": "magnetic moments under pressure", "method": {"name": "r²SCAN, from cells of slightly less and more volume with the shape and atoms relaxed, at 0 K", "program": "dft", "known_error": "In our tests of r²SCAN on three strongly magnetic metals, the net moment's fall with pressure was within 12% of the measured one in two of them, but three times too small in YFe₂, and in 29 crystals whose d ln m/d ln V was 1 or more, another meta-GGA found no magnetic order in half, and typically differed by a factor of two in the rest."}, "notes": ["The remaining notes are on the crystal's structure and ground state.", "Without a U, r²SCAN can turn an insulating sulfide or selenide with moments into a metal, as r²SCAN did GaV₄S₈ in our tests, though most such metals had no gap in HSE06 either.", "r²SCAN can give a metal moments that are too large, or that the real one lacks, and can choose the wrong order."], "structure": {"cell": {"a": 7.37, "c": 36.041}, "sites": [["Cu", "3a", 0, 0, 0], ["Cu", "3a", 0, 0, 0.1249], ["Cu", "3a", 0, 0, 0.5], ["Zn", "3a", 0, 0, 0.6249], ["Cr", "3a", 0, 0, 0.3134], ["Cr", "3a", 0, 0, 0.8121], ["Cr", "9b", 0.1654, 0.8346, 0.8949], ["Cr", "9b", 0.1657, 0.8343, 0.3964], ["Se", "3a", 0, 0, 0.1907], ["Se", "3a", 0, 0, 0.4341], ["Se", "3a", 0, 0, 0.6924], ["Se", "3a", 0, 0, 0.9336], ["Se", "9b", 0.1542, 0.8458, 0.269], ["Se", "9b", 0.1574, 0.8426, 0.7696], ["Se", "9b", 0.1762, 0.8238, 0.0223], ["Se", "9b", 0.1763, 0.8237, 0.5215]], "relaxed_in": "r²SCAN", "starting_structure": "a calculated one from the Materials Project"}, "values": {"log_moment_slope_with_log_volume": 0.56, "hydrostatic_bulk_modulus_GPa": 79.5}, "ground_state": {"method": "r²SCAN", "program": "dft", "energy_above_hull_meV_per_atom": 3, "magnetic_order": "ferromagnetic"}, "notes_on_the_results": {"notes": ["With 2% less and more volume (steps of 0.02 in ln V), and the shape and atoms relaxed, in the same magnetic order, the pressure changes by +1.66 and −1.52 GPa, which is a bulk modulus of 79.5 GPa. Each 1% of volume changes a by 0.33% and c by 0.34%.", "The integral of the spin density's size, which is 1.06 μB per atom, changes by −1.12% when squeezed and by +1.13% when stretched, so d ln m/d ln V is 0.56. The net moment changes by −0.022 and +0.018 μB per formula unit.", "The remaining notes are on the crystal's structure and ground state.", "The ground state's Fermi level lies about 0.5 eV below a gap of about 0.5 eV, with 3 holes between them for every 28 atoms."]}, "run_times": {"this_property": ["r²SCAN relaxation in a fixed cell, 5 runs (28 atoms, 196 k-points, spin-polarised): from 2.0 min (1 step) to 4.8 min (4 steps) on 16 vCPUs (Intel Xeon), summing to 14 min."]}}